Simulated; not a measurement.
{"material": "amorphous Y₀.₆Ge₀.₄O₁.₇ on 4H-SiC", "family": "amorphous insulators on GaN and silicon carbide", "design": {"channel": "4H-SiC", "host": "Y", "guest": "Ge", "share": 0.4, "nitrogen": 0}, "what": "one periodic stack of amorphous Y₀.₆Ge₀.₄O₁.₇ and 4H-SiC(0001), with two interfaces", "formula": "Y22C120Ge15H24O75Si120", "method": "Quenched from the melt with the learned potential PET-MAD, and partly relaxed in r²SCAN with the channel's inner planes held. The barriers use this stack's line-up, HSE06 edges for the channel, and dielectric-dependent PBE0 edges for the vibrating glass. The channel is two mirrored halves, whose backs are capped with hydrogen and face each other across a gap.", "check_against_measurements": {"summary": "Barriers for holes were compared with 18 photoemission values from three groups, mostly of simple oxides on GaN. A change of insulator within one group's values was 0.63 eV off, against 1.03 eV for predicting no change, but among the metal oxides alone it was hardly better than predicting no change. Barriers for electrons failed the same check (1.6 eV off, no better than no change), and oxynitrides, the interface's own dipole and the other properties are unchecked.", "properties": {"barrier for holes": {"bar": "missed, with an error in a change of 0.63 eV, where 0.5 was allowed and predicting no change gives 1.03", "least_change_taken_as_resolved": "0.65 eV"}}, "failed": {"barrier for electrons": "an error in a change of 1.63 eV, against a bar of 0.50 and 1.60 for predicting no change"}}, "known_limit": "Against 12 measured cases on GaN and SiC, ten of this method's conduction edges were within about 0.8 eV, as often high as low. MgO's was about 3 eV too low, and that of an oxide of Al and Ti 1.5 eV too high. So a change in the barrier for electrons between insulators was no better than predicting none.", "caveats": ["By our own rule, a cell is partly crystallised if its cations' strongest Bragg peak is over half a perfect crystal's. Glassy ones have 0.15 to 0.4 of it, and some lie between.", "The hybrid's gaps of these glasses can miss those of real films by about 2 eV either way. Silica's is 9.9 eV against a measured 8.9 (Afanas'ev and Stesmans, 2000), and MgO's barriers on GaN are 2.3 eV for holes and 0.1 for electrons, against a measured 1.2 and 2.8 (Supardan and colleagues, 2019)."], "quench_ps": 13.8, "partly_crystallised": false, "strongest_bragg_peak_of_the_cations": 0.272, "barriers_ev": {"electrons": null, "holes": null}, "r2scan_gap_at_one_k_point_ev": 0.012, "largest_force_left_ev_angstrom": 0.191, "structure_from_learned_potential": {"lattice_angstrom": [[9.228, 5.328, 0.0], [-9.228, 5.328, 0.0], [0.0, 0.0, 45.059]], "sites_fractional": [["Si", 0.0044, 0.5058, 0.6097], ["Si", 0.1668, 0.8313, 0.6095], ["Si", 0.0016, 0.0042, 0.6083], ["Si", 0.1672, 0.3351, 0.6096], ["Si", 0.3374, 0.6686, 0.6106], ["Si", 0.3349, 0.1703, 0.6075], ["Si", 0.5053, 0.5024, 0.6076], ["Si", 0.6695, 0.8376, 0.6091], ["Si", 0.5031, 0.0022, 0.6077], ["Si", 0.6672, 0.336, 0.606], ["Si", 0.8354, 0.6733, 0.6097], ["Si", 0.8298, 0.1709, 0.6085], ["C", 0.1708, 0.6682, 0.5947], ["C", 0.3333, 0.0, 0.5949], ["C", 0.1684, 0.171, 0.5939], ["C", 0.335, 0.5017, 0.5951], ["C", 0.5, 0.834, 0.5944], ["C", 0.5014, 0.3352, 0.5926], ["C", 0.6697, 0.6709, 0.5939], ["C", 0.8344, 0.0055, 0.5943], ["C", 0.6661, 0.1687, 0.5928], ["C", 0.8369, 0.5048, 0.5947], ["C", 0.003, 0.8361, 0.5945], ["C", 0.0005, 0.3363, 0.5951], ["Si", 0.1676, 0.6669, 0.553], ["Si", 0.3328, 0.9995, 0.5528], ["Si", 0.1668, 0.1677, 0.5526], ["Si", 0.3334, 0.5005, 0.5531], ["Si", 0.4995, 0.8328, 0.5528], ["Si", 0.5, 0.3336, 0.5518], ["Si", 0.6675, 0.6676, 0.5527], ["Si", 0.8333, 0.001, 0.5528], ["Si", 0.6666, 0.1666, 0.5518], ["Si", 0.8344, 0.5014, 0.5528], ["Si", 0.0004, 0.8335, 0.5529], ["Si", 0.0001, 0.3338, 0.5531], ["C", 0.1667, 0.5, 0.5385], ["C", 0.3333, 0.8333, 0.5385], ["C", 0.1667, 1.0, 0.5385], ["C", 0.3333, 0.3333, 0.5385], ["C", 0.5, 0.6667, 0.5385], ["C", 0.5, 0.1667, 0.5385], ["C", 0.6667, 0.5, 0.5385], ["C", 0.8333, 0.8333, 0.5385], ["C", 0.6667, 1.0, 0.5385], ["C", 0.8333, 0.3333, 0.5385], ["C", 0.0, 0.6667, 0.5385], ["C", 0.0, 0.1667, 0.5385], ["Si", 0.1667, 0.5, 0.4964], ["Si", 0.3333, 0.8333, 0.4964], ["Si", 0.1667, 1.0, 0.4964], ["Si", 0.3333, 0.3333, 0.4964], ["Si", 0.5, 0.6667, 0.4964], ["Si", 0.5, 0.1667, 0.4964], ["Si", 0.6667, 0.5, 0.4964], ["Si", 0.8333, 0.8333, 0.4964], ["Si", 0.6667, 1.0, 0.4964], ["Si", 0.8333, 0.3333, 0.4964], ["Si", 0.0, 0.6667, 0.4964], ["Si", 0.0, 0.1667, 0.4964], ["C", 0.1667, 0.6667, 0.4824], ["C", 0.3333, 0.0, 0.4824], ["C", 0.1667, 0.1667, 0.4824], ["C", 0.3333, 0.5, 0.4824], ["C", 0.5, 0.8333, 0.4824], ["C", 0.5, 0.3333, 0.4824], ["C", 0.6667, 0.6667, 0.4824], ["C", 0.8333, 0.0, 0.4824], ["C", 0.6667, 0.1667, 0.4824], ["C", 0.8333, 0.5, 0.4824], ["C", 0.0, 0.8333, 0.4824], ["C", 0.0, 0.3333, 0.4824], ["Si", 0.1667, 0.6667, 0.4405], ["Si", 0.3333, 0.0, 0.4405], ["Si", 0.1667, 0.1667, 0.4405], ["Si", 0.3333, 0.5, 0.4405], ["Si", 0.5, 0.8333, 0.4405], ["Si", 0.5, 0.3333, 0.4405], ["Si", 0.6667, 0.6667, 0.4405], ["Si", 0.8333, 0.0, 0.4405], ["Si", 0.6667, 0.1667, 0.4405], ["Si", 0.8333, 0.5, 0.4405], ["Si", 0.0, 0.8333, 0.4405], ["Si", 0.0, 0.3333, 0.4405], ["C", 1.0, 0.5, 0.4267], ["C", 0.1667, 0.8333, 0.4267], ["C", 0.0, 0.0, 0.4267], ["C", 0.1667, 0.3333, 0.4267], ["C", 0.3333, 0.6667, 0.4267], ["C", 0.3333, 0.1667, 0.4267], ["C", 0.5, 0.5, 0.4267], ["C", 0.6667, 0.8333, 0.4267], ["C", 0.5, 1.0, 0.4267], ["C", 0.6667, 0.3333, 0.4267], ["C", 0.8333, 0.6667, 0.4267], ["C", 0.8333, 0.1667, 0.4267], ["Si", 1.0, 0.5, 0.3847], ["Si", 0.1667, 0.8333, 0.3847], ["Si", 0.0, 0.0, 0.3847], ["Si", 0.1667, 0.3333, 0.3847], ["Si", 0.3333, 0.6667, 0.3847], ["Si", 0.3333, 0.1667, 0.3847], ["Si", 0.5, 0.5, 0.3847], ["Si", 0.6667, 0.8333, 0.3847], ["Si", 0.5, 1.0, 0.3847], ["Si", 0.6667, 0.3333, 0.3847], ["Si", 0.8333, 0.6667, 0.3847], ["Si", 0.8333, 0.1667, 0.3847], ["C", 0.1667, 0.6667, 0.3707], ["C", 0.3333, 0.0, 0.3707], ["C", 0.1667, 0.1667, 0.3707], ["C", 0.3333, 0.5, 0.3707], ["C", 0.5, 0.8333, 0.3707], ["C", 0.5, 0.3333, 0.3707], ["C", 0.6667, 0.6667, 0.3707], ["C", 0.8333, 0.0, 0.3707], ["C", 0.6667, 0.1667, 0.3707], ["C", 0.8333, 0.5, 0.3707], ["C", 0.0, 0.8333, 0.3707], ["C", 0.0, 0.3333, 0.3707], ["H", 0.1667, 0.6667, 0.3469], ["H", 0.3333, 0.0, 0.3469], ["H", 0.1667, 0.1667, 0.3469], ["H", 0.3333, 0.5, 0.3469], ["H", 0.5, 0.8333, 0.3469], ["H", 0.5, 0.3333, 0.3469], ["H", 0.6667, 0.6667, 0.3469], ["H", 0.8333, 0.0, 0.3469], ["H", 0.6667, 0.1667, 0.3469], ["H", 0.8333, 0.5, 0.3469], ["H", 0.0, 0.8333, 0.3469], ["H", 0.0, 0.3333, 0.3469], ["Si", 0.9967, 0.5006, 0.9993], ["Si", 0.1704, 0.8354, 0.9999], ["Si", 0.9961, 0.0008, 0.9978], ["Si", 0.1684, 0.3381, 0.9983], ["Si", 0.3329, 0.6674, 0.9986], ["Si", 0.3326, 0.1661, 0.9989], ["Si", 0.499, 0.5025, 0.9991], ["Si", 0.6652, 0.833, 0.0004], ["Si", 0.503, 0.0029, 0.0001], ["Si", 0.6619, 0.3359, 0.0003], ["Si", 0.8341, 0.6657, 0.9991], ["Si", 0.8383, 0.1721, 0.9999], ["C", 0.1655, 0.6674, 0.0136], ["C", 0.3354, 0.0025, 0.0138], ["C", 0.1649, 0.1659, 0.0117], ["C", 0.3337, 0.5024, 0.0136], ["C", 0.5, 0.8347, 0.0135], ["C", 0.4949, 0.333, 0.0138], ["C", 0.6682, 0.6675, 0.0135], ["C", 0.8331, 0.0012, 0.0135], ["C", 0.6686, 0.1698, 0.0135], ["C", 0.8309, 0.5005, 0.014], ["C", 0.0007, 0.8357, 0.0122], ["C", 0.0024, 0.337, 0.014], ["Si", 0.1664, 0.6664, 0.0554], ["Si", 0.3338, 0.0006, 0.0558], ["Si", 0.1662, 0.1664, 0.0549], ["Si", 0.3331, 0.5003, 0.0553], ["Si", 0.4997, 0.8333, 0.0556], ["Si", 0.4985, 0.333, 0.0557], ["Si", 0.6669, 0.6665, 0.0555], ["Si", 0.8337, 0.0003, 0.0556], ["Si", 0.6672, 0.1672, 0.0556], ["Si", 0.833, 0.5002, 0.0557], ["Si", 0.0, 0.8339, 0.0551], ["Si", 0.0008, 0.3344, 0.0556], ["C", 0.1667, 0.5, 0.0697], ["C", 0.3333, 0.8333, 0.0697], ["C", 0.1667, 1.0, 0.0697], ["C", 0.3333, 0.3333, 0.0697], ["C", 0.5, 0.6667, 0.0697], ["C", 0.5, 0.1667, 0.0697], ["C", 0.6667, 0.5, 0.0697], ["C", 0.8333, 0.8333, 0.0697], ["C", 0.6667, 1.0, 0.0697], ["C", 0.8333, 0.3333, 0.0697], ["C", 0.0, 0.6667, 0.0697], ["C", 0.0, 0.1667, 0.0697], ["Si", 0.1667, 0.5, 0.1118], ["Si", 0.3333, 0.8333, 0.1118], ["Si", 0.1667, 1.0, 0.1118], ["Si", 0.3333, 0.3333, 0.1118], ["Si", 0.5, 0.6667, 0.1118], ["Si", 0.5, 0.1667, 0.1118], ["Si", 0.6667, 0.5, 0.1118], ["Si", 0.8333, 0.8333, 0.1118], ["Si", 0.6667, 1.0, 0.1118], ["Si", 0.8333, 0.3333, 0.1118], ["Si", 0.0, 0.6667, 0.1118], ["Si", 0.0, 0.1667, 0.1118], ["C", 0.1667, 0.6667, 0.1258], ["C", 0.3333, 0.0, 0.1258], ["C", 0.1667, 0.1667, 0.1258], ["C", 0.3333, 0.5, 0.1258], ["C", 0.5, 0.8333, 0.1258], ["C", 0.5, 0.3333, 0.1258], ["C", 0.6667, 0.6667, 0.1258], ["C", 0.8333, 0.0, 0.1258], ["C", 0.6667, 0.1667, 0.1258], ["C", 0.8333, 0.5, 0.1258], ["C", 0.0, 0.8333, 0.1258], ["C", 0.0, 0.3333, 0.1258], ["Si", 0.1667, 0.6667, 0.1676], ["Si", 0.3333, 0.0, 0.1676], ["Si", 0.1667, 0.1667, 0.1676], ["Si", 0.3333, 0.5, 0.1676], ["Si", 0.5, 0.8333, 0.1676], ["Si", 0.5, 0.3333, 0.1676], ["Si", 0.6667, 0.6667, 0.1676], ["Si", 0.8333, 0.0, 0.1676], ["Si", 0.6667, 0.1667, 0.1676], ["Si", 0.8333, 0.5, 0.1676], ["Si", 0.0, 0.8333, 0.1676], ["Si", 0.0, 0.3333, 0.1676], ["C", 1.0, 0.5, 0.1815], ["C", 0.1667, 0.8333, 0.1815], ["C", 0.0, 0.0, 0.1815], ["C", 0.1667, 0.3333, 0.1815], ["C", 0.3333, 0.6667, 0.1815], ["C", 0.3333, 0.1667, 0.1815], ["C", 0.5, 0.5, 0.1815], ["C", 0.6667, 0.8333, 0.1815], ["C", 0.5, 1.0, 0.1815], ["C", 0.6667, 0.3333, 0.1815], ["C", 0.8333, 0.6667, 0.1815], ["C", 0.8333, 0.1667, 0.1815], ["Si", 1.0, 0.5, 0.2235], ["Si", 0.1667, 0.8333, 0.2235], ["Si", 0.0, 0.0, 0.2235], ["Si", 0.1667, 0.3333, 0.2235], ["Si", 0.3333, 0.6667, 0.2235], ["Si", 0.3333, 0.1667, 0.2235], ["Si", 0.5, 0.5, 0.2235], ["Si", 0.6667, 0.8333, 0.2235], ["Si", 0.5, 1.0, 0.2235], ["Si", 0.6667, 0.3333, 0.2235], ["Si", 0.8333, 0.6667, 0.2235], ["Si", 0.8333, 0.1667, 0.2235], ["C", 0.1667, 0.6667, 0.2375], ["C", 0.3333, 0.0, 0.2375], ["C", 0.1667, 0.1667, 0.2375], ["C", 0.3333, 0.5, 0.2375], ["C", 0.5, 0.8333, 0.2375], ["C", 0.5, 0.3333, 0.2375], ["C", 0.6667, 0.6667, 0.2375], ["C", 0.8333, 0.0, 0.2375], ["C", 0.6667, 0.1667, 0.2375], ["C", 0.8333, 0.5, 0.2375], ["C", 0.0, 0.8333, 0.2375], ["C", 0.0, 0.3333, 0.2375], ["H", 0.1667, 0.6667, 0.2613], ["H", 0.3333, 0.0, 0.2613], ["H", 0.1667, 0.1667, 0.2613], ["H", 0.3333, 0.5, 0.2613], ["H", 0.5, 0.8333, 0.2613], ["H", 0.5, 0.3333, 0.2613], ["H", 0.6667, 0.6667, 0.2613], ["H", 0.8333, 0.0, 0.2613], ["H", 0.6667, 0.1667, 0.2613], ["H", 0.8333, 0.5, 0.2613], ["H", 0.0, 0.8333, 0.2613], ["H", 0.0, 0.3333, 0.2613], ["O", 0.2784, 0.3617, 0.9046], ["O", 0.4432, 0.1966, 0.8553], ["Y", 0.9017, 0.4607, 0.8754], ["Y", 0.6763, 0.5165, 0.7761], ["Ge", 0.6662, 0.7273, 0.7275], ["O", 0.3047, 0.8219, 0.8195], ["O", 0.3999, 0.6686, 0.7865], ["Y", 0.9275, 0.2771, 0.7809], ["Y", 0.9229, 0.5004, 0.7287], ["O", 0.1343, 0.1768, 0.8166], ["O", 0.8351, 0.6779, 0.6453], ["O", 0.3349, 0.1522, 0.9605], ["Ge", 0.8067, 0.9023, 0.9397], ["Ge", 0.3349, 0.5034, 0.8791], ["O", 0.121, 0.5299, 0.6977], ["Y", 0.6436, 0.1459, 0.7398], ["O", 0.7271, 0.2271, 0.8778], ["Y", 0.0454, 0.2291, 0.9245], ["O", 0.7357, 0.5824, 0.7272], ["Ge", 0.8523, 0.6479, 0.9244], ["O", 0.5028, 0.503, 0.9634], ["O", 0.0508, 0.146, 0.7607], ["O", 0.2705, 0.6276, 0.883], ["O", 0.2907, 0.8076, 0.6994], ["O", 0.9085, 0.7158, 0.7965], ["Y", 0.2958, 0.243, 0.7377], ["O", 0.3421, 0.6691, 0.6474], ["O", 0.1136, 0.9441, 0.7404], ["O", 0.5062, 0.1689, 0.916], ["O", 0.0903, 0.8997, 0.8409], ["O", 0.6634, 0.7942, 0.8406], ["Ge", 0.9608, 0.7232, 0.8333], ["O", 0.8265, 0.8942, 0.716], ["O", 0.2739, 0.8295, 0.7574], ["O", 0.2364, 0.0269, 0.6915], ["O", 0.5028, 0.968, 0.8673], ["Ge", 0.6415, 0.6264, 0.8512], ["O", 0.01, 0.3614, 0.8286], ["O", 0.9928, 0.6876, 0.6947], ["Ge", 0.1298, 0.675, 0.674], ["O", 0.7705, 0.0435, 0.7585], ["O", 0.5316, 0.7898, 0.7291], ["O", 0.6485, 0.3388, 0.9645], ["O", 0.3347, 0.1795, 0.6428], ["O", 0.5865, 0.5027, 0.8223], ["O", 0.4224, 0.1001, 0.7319], ["Y", 0.2135, 0.5776, 0.815], ["O", 0.1637, 0.3415, 0.6459], ["Y", 0.3533, 0.4693, 0.6769], ["Y", 0.164, 0.6303, 0.9329], ["O", 0.0015, 0.0081, 0.6432], ["O", 0.6624, 0.8298, 0.9638], ["Y", 0.2499, 0.8357, 0.8664], ["O", 0.3298, 0.6698, 0.9631], ["O", 0.438, 0.3276, 0.6944], ["O", 0.6863, 0.7267, 0.7668], ["O", 0.8438, 0.6747, 0.9625], ["O", 0.8492, 0.1791, 0.9638], ["O", 0.5835, 0.6498, 0.6917], ["O", 0.1683, 0.3356, 0.9626], ["Ge", 0.0115, 0.1999, 0.8378], ["O", 0.5282, 0.5635, 0.8831], ["O", 0.0501, 0.6252, 0.8427], ["Y", 0.9981, 0.9071, 0.6832], ["O", 0.6633, 0.3336, 0.6421], ["O", 0.6618, 0.0679, 0.6946], ["Y", 0.617, 0.8562, 0.7913], ["Ge", 0.6487, 0.1865, 0.6678], ["Y", 0.3007, 0.6292, 0.7425], ["Ge", 0.534, 0.1403, 0.8781], ["Y", 0.7329, 0.0007, 0.8684], ["O", 0.9842, 0.3886, 0.9107], ["O", 0.1913, 0.8479, 0.9633], ["Ge", 0.409, 0.1625, 0.6774], ["O", 0.4473, 0.3514, 0.7732], ["O", 0.811, 0.7828, 0.9127], ["Ge", 0.3573, 0.9411, 0.7895], ["O", 0.8142, 0.1916, 0.6445], ["O", 0.7308, 0.4689, 0.9115], ["O", 0.9845, 0.5015, 0.9634], ["O", 0.9128, 0.2657, 0.7286], ["O", 0.0193, 0.5171, 0.646], ["O", 0.2915, 0.8997, 0.912], ["O", 0.7701, 0.3606, 0.7653], ["Y", 0.0603, 0.9694, 0.7881], ["O", 0.006, 0.669, 0.9051], ["O", 0.514, 0.4953, 0.6429], ["Y", 0.7559, 0.2688, 0.935], ["Y", 0.3744, 0.2895, 0.8197], ["O", 0.8368, 0.079, 0.821], ["Ge", 0.2611, 0.9308, 0.7249], ["Y", 0.5312, 0.8438, 0.6787], ["O", 0.6684, 0.8456, 0.6441], ["Y", 0.486, 0.3723, 0.9287], ["O", 0.5426, 0.0206, 0.7838], ["O", 0.9812, 0.1487, 0.8743], ["O", 0.3043, 0.4516, 0.8415], ["Y", 0.9826, 0.3012, 0.6794], ["O", 0.1625, 0.8155, 0.6457], ["O", 0.7674, 0.3514, 0.6935], ["Ge", 0.9162, 0.0859, 0.7316], ["O", 0.5214, 0.013, 0.6436], ["O", 0.8113, 0.6335, 0.8583], ["O", 0.2971, 0.4382, 0.7237], ["O", 0.0914, 0.503, 0.7703], ["Ge", 0.3512, 0.0012, 0.9443], ["O", 0.293, 0.063, 0.7929], ["O", 0.0292, 0.1358, 0.6992], ["Y", 0.6889, 0.5151, 0.6776], ["O", 0.503, 0.0128, 0.9631], ["O", 0.7969, 0.0262, 0.9157], ["O", 0.977, 0.0002, 0.9597]]}, "structure_after_r2scan": {"lattice_angstrom": [[9.228, 5.328, 0.0], [-9.228, 5.328, 0.0], [0.0, 0.0, 45.059]], "sites_fractional": [["Si", 0.0033, 0.5037, 0.6097], ["Si", 0.1656, 0.8295, 0.6101], ["Si", 0.0011, 0.0032, 0.6088], ["Si", 0.1671, 0.3336, 0.6098], ["Si", 0.3356, 0.6659, 0.6104], ["Si", 0.334, 0.1683, 0.6077], ["Si", 0.5063, 0.5012, 0.6083], ["Si", 0.6688, 0.8358, 0.6095], ["Si", 0.5021, 0.0012, 0.6074], ["Si", 0.6661, 0.3343, 0.6065], ["Si", 0.8352, 0.6725, 0.6103], ["Si", 0.8301, 0.1688, 0.6083], ["C", 0.1689, 0.6662, 0.5949], ["C", 0.3315, 0.9976, 0.5951], ["C", 0.167, 0.1684, 0.5942], ["C", 0.3347, 0.4995, 0.5955], ["C", 0.4985, 0.8318, 0.5945], ["C", 0.4999, 0.3329, 0.593], ["C", 0.6685, 0.6689, 0.5942], ["C", 0.8329, 0.0026, 0.5945], ["C", 0.6656, 0.1672, 0.593], ["C", 0.835, 0.5028, 0.5951], ["C", 0.0017, 0.8343, 0.5949], ["C", 0.9997, 0.3342, 0.5953], ["Si", 0.1677, 0.6671, 0.553], ["Si", 0.3328, 0.9994, 0.5529], ["Si", 0.167, 0.1677, 0.5527], ["Si", 0.3339, 0.5004, 0.5532], ["Si", 0.4999, 0.8328, 0.5528], ["Si", 0.5001, 0.3337, 0.552], ["Si", 0.6678, 0.6678, 0.5528], ["Si", 0.8335, 0.0007, 0.5528], ["Si", 0.6669, 0.1669, 0.5519], ["Si", 0.8344, 0.5015, 0.553], ["Si", 0.0006, 0.8337, 0.5531], ["Si", 0.0004, 0.3339, 0.553], ["C", 0.1667, 0.5, 0.5385], ["C", 0.3333, 0.8333, 0.5385], ["C", 0.1667, 1.0, 0.5385], ["C", 0.3333, 0.3333, 0.5385], ["C", 0.5, 0.6667, 0.5385], ["C", 0.5, 0.1667, 0.5385], ["C", 0.6667, 0.5, 0.5385], ["C", 0.8333, 0.8333, 0.5385], ["C", 0.6667, 1.0, 0.5385], ["C", 0.8333, 0.3333, 0.5385], ["C", 0.0, 0.6667, 0.5385], ["C", 0.0, 0.1667, 0.5385], ["Si", 0.1667, 0.5, 0.4964], ["Si", 0.3333, 0.8333, 0.4964], ["Si", 0.1667, 1.0, 0.4964], ["Si", 0.3333, 0.3333, 0.4964], ["Si", 0.5, 0.6667, 0.4964], ["Si", 0.5, 0.1667, 0.4964], ["Si", 0.6667, 0.5, 0.4964], ["Si", 0.8333, 0.8333, 0.4964], ["Si", 0.6667, 1.0, 0.4964], ["Si", 0.8333, 0.3333, 0.4964], ["Si", 0.0, 0.6667, 0.4964], ["Si", 0.0, 0.1667, 0.4964], ["C", 0.1667, 0.6667, 0.4824], ["C", 0.3333, 0.0, 0.4824], ["C", 0.1667, 0.1667, 0.4824], ["C", 0.3333, 0.5, 0.4824], ["C", 0.5, 0.8333, 0.4824], ["C", 0.5, 0.3333, 0.4824], ["C", 0.6667, 0.6667, 0.4824], ["C", 0.8333, 0.0, 0.4824], ["C", 0.6667, 0.1667, 0.4824], ["C", 0.8333, 0.5, 0.4824], ["C", 0.0, 0.8333, 0.4824], ["C", 0.0, 0.3333, 0.4824], ["Si", 0.1667, 0.6667, 0.4405], ["Si", 0.3333, 0.0, 0.4405], ["Si", 0.1667, 0.1667, 0.4405], ["Si", 0.3333, 0.5, 0.4405], ["Si", 0.5, 0.8333, 0.4405], ["Si", 0.5, 0.3333, 0.4405], ["Si", 0.6667, 0.6667, 0.4405], ["Si", 0.8333, 0.0, 0.4405], ["Si", 0.6667, 0.1667, 0.4405], ["Si", 0.8333, 0.5, 0.4405], ["Si", 0.0, 0.8333, 0.4405], ["Si", 0.0, 0.3333, 0.4405], ["C", 1.0, 0.5, 0.4267], ["C", 0.1667, 0.8333, 0.4267], ["C", 0.0, 0.0, 0.4267], ["C", 0.1667, 0.3333, 0.4267], ["C", 0.3333, 0.6667, 0.4267], ["C", 0.3333, 0.1667, 0.4267], ["C", 0.5, 0.5, 0.4267], ["C", 0.6667, 0.8333, 0.4267], ["C", 0.5, 1.0, 0.4267], ["C", 0.6667, 0.3333, 0.4267], ["C", 0.8333, 0.6667, 0.4267], ["C", 0.8333, 0.1667, 0.4267], ["Si", 1.0, 0.5, 0.3847], ["Si", 0.1667, 0.8333, 0.3847], ["Si", 0.0, 0.0, 0.3847], ["Si", 0.1667, 0.3333, 0.3847], ["Si", 0.3333, 0.6667, 0.3847], ["Si", 0.3333, 0.1667, 0.3847], ["Si", 0.5, 0.5, 0.3847], ["Si", 0.6667, 0.8333, 0.3847], ["Si", 0.5, 1.0, 0.3847], ["Si", 0.6667, 0.3333, 0.3847], ["Si", 0.8333, 0.6667, 0.3847], ["Si", 0.8333, 0.1667, 0.3847], ["C", 0.1667, 0.6667, 0.3707], ["C", 0.3333, 0.0, 0.3707], ["C", 0.1667, 0.1667, 0.3707], ["C", 0.3333, 0.5, 0.3707], ["C", 0.5, 0.8333, 0.3707], ["C", 0.5, 0.3333, 0.3707], ["C", 0.6667, 0.6667, 0.3707], ["C", 0.8333, 0.0, 0.3707], ["C", 0.6667, 0.1667, 0.3707], ["C", 0.8333, 0.5, 0.3707], ["C", 0.0, 0.8333, 0.3707], ["C", 0.0, 0.3333, 0.3707], ["H", 0.1667, 0.6667, 0.3469], ["H", 0.3333, 0.0, 0.3469], ["H", 0.1667, 0.1667, 0.3469], ["H", 0.3333, 0.5, 0.3469], ["H", 0.5, 0.8333, 0.3469], ["H", 0.5, 0.3333, 0.3469], ["H", 0.6667, 0.6667, 0.3469], ["H", 0.8333, 0.0, 0.3469], ["H", 0.6667, 0.1667, 0.3469], ["H", 0.8333, 0.5, 0.3469], ["H", 0.0, 0.8333, 0.3469], ["H", 0.0, 0.3333, 0.3469], ["Si", 0.9981, 0.4998, 0.9998], ["Si", 0.1702, 0.8335, 0.0002], ["Si", 0.9946, 0.9977, 0.998], ["Si", 0.167, 0.3356, 0.9983], ["Si", 0.3331, 0.6658, 0.9991], ["Si", 0.332, 0.1627, 0.9986], ["Si", 0.4987, 0.4991, 0.999], ["Si", 0.6645, 0.8302, 0.0009], ["Si", 0.5023, 0.0002, 0.0003], ["Si", 0.6623, 0.3326, 0.0002], ["Si", 0.8337, 0.6629, 0.9991], ["Si", 0.8373, 0.1695, 0.0004], ["C", 0.1655, 0.6658, 0.0142], ["C", 0.3347, 0.0, 0.0142], ["C", 0.164, 0.1633, 0.0117], ["C", 0.3328, 0.4992, 0.0137], ["C", 0.4994, 0.8325, 0.0139], ["C", 0.4945, 0.3299, 0.0138], ["C", 0.6671, 0.6642, 0.0136], ["C", 0.832, 0.9984, 0.0138], ["C", 0.6675, 0.1666, 0.0139], ["C", 0.83, 0.4977, 0.0142], ["C", 0.9997, 0.8329, 0.0124], ["C", 0.0013, 0.3345, 0.0144], ["Si", 0.1668, 0.6666, 0.0556], ["Si", 0.3341, 0.0006, 0.0558], ["Si", 0.1664, 0.1662, 0.0548], ["Si", 0.3334, 0.5001, 0.0553], ["Si", 0.4999, 0.8333, 0.0557], ["Si", 0.4987, 0.3327, 0.0555], ["Si", 0.667, 0.666, 0.0555], ["Si", 0.8337, 0.0001, 0.0556], ["Si", 0.6672, 0.167, 0.0557], ["Si", 0.833, 0.4999, 0.0557], ["Si", 0.0001, 0.8336, 0.0551], ["Si", 0.001, 0.3343, 0.0556], ["C", 0.1667, 0.5, 0.0697], ["C", 0.3333, 0.8333, 0.0697], ["C", 0.1667, 1.0, 0.0697], ["C", 0.3333, 0.3333, 0.0697], ["C", 0.5, 0.6667, 0.0697], ["C", 0.5, 0.1667, 0.0697], ["C", 0.6667, 0.5, 0.0697], ["C", 0.8333, 0.8333, 0.0697], ["C", 0.6667, 1.0, 0.0697], ["C", 0.8333, 0.3333, 0.0697], ["C", 0.0, 0.6667, 0.0697], ["C", 0.0, 0.1667, 0.0697], ["Si", 0.1667, 0.5, 0.1118], ["Si", 0.3333, 0.8333, 0.1118], ["Si", 0.1667, 1.0, 0.1118], ["Si", 0.3333, 0.3333, 0.1118], ["Si", 0.5, 0.6667, 0.1118], ["Si", 0.5, 0.1667, 0.1118], ["Si", 0.6667, 0.5, 0.1118], ["Si", 0.8333, 0.8333, 0.1118], ["Si", 0.6667, 1.0, 0.1118], ["Si", 0.8333, 0.3333, 0.1118], ["Si", 0.0, 0.6667, 0.1118], ["Si", 0.0, 0.1667, 0.1118], ["C", 0.1667, 0.6667, 0.1258], ["C", 0.3333, 0.0, 0.1258], ["C", 0.1667, 0.1667, 0.1258], ["C", 0.3333, 0.5, 0.1258], ["C", 0.5, 0.8333, 0.1258], ["C", 0.5, 0.3333, 0.1258], ["C", 0.6667, 0.6667, 0.1258], ["C", 0.8333, 0.0, 0.1258], ["C", 0.6667, 0.1667, 0.1258], ["C", 0.8333, 0.5, 0.1258], ["C", 0.0, 0.8333, 0.1258], ["C", 0.0, 0.3333, 0.1258], ["Si", 0.1667, 0.6667, 0.1676], ["Si", 0.3333, 0.0, 0.1676], ["Si", 0.1667, 0.1667, 0.1676], ["Si", 0.3333, 0.5, 0.1676], ["Si", 0.5, 0.8333, 0.1676], ["Si", 0.5, 0.3333, 0.1676], ["Si", 0.6667, 0.6667, 0.1676], ["Si", 0.8333, 0.0, 0.1676], ["Si", 0.6667, 0.1667, 0.1676], ["Si", 0.8333, 0.5, 0.1676], ["Si", 0.0, 0.8333, 0.1676], ["Si", 0.0, 0.3333, 0.1676], ["C", 1.0, 0.5, 0.1815], ["C", 0.1667, 0.8333, 0.1815], ["C", 0.0, 0.0, 0.1815], ["C", 0.1667, 0.3333, 0.1815], ["C", 0.3333, 0.6667, 0.1815], ["C", 0.3333, 0.1667, 0.1815], ["C", 0.5, 0.5, 0.1815], ["C", 0.6667, 0.8333, 0.1815], ["C", 0.5, 1.0, 0.1815], ["C", 0.6667, 0.3333, 0.1815], ["C", 0.8333, 0.6667, 0.1815], ["C", 0.8333, 0.1667, 0.1815], ["Si", 1.0, 0.5, 0.2235], ["Si", 0.1667, 0.8333, 0.2235], ["Si", 0.0, 0.0, 0.2235], ["Si", 0.1667, 0.3333, 0.2235], ["Si", 0.3333, 0.6667, 0.2235], ["Si", 0.3333, 0.1667, 0.2235], ["Si", 0.5, 0.5, 0.2235], ["Si", 0.6667, 0.8333, 0.2235], ["Si", 0.5, 1.0, 0.2235], ["Si", 0.6667, 0.3333, 0.2235], ["Si", 0.8333, 0.6667, 0.2235], ["Si", 0.8333, 0.1667, 0.2235], ["C", 0.1667, 0.6667, 0.2375], ["C", 0.3333, 0.0, 0.2375], ["C", 0.1667, 0.1667, 0.2375], ["C", 0.3333, 0.5, 0.2375], ["C", 0.5, 0.8333, 0.2375], ["C", 0.5, 0.3333, 0.2375], ["C", 0.6667, 0.6667, 0.2375], ["C", 0.8333, 0.0, 0.2375], ["C", 0.6667, 0.1667, 0.2375], ["C", 0.8333, 0.5, 0.2375], ["C", 0.0, 0.8333, 0.2375], ["C", 0.0, 0.3333, 0.2375], ["H", 0.1667, 0.6667, 0.2613], ["H", 0.3333, 0.0, 0.2613], ["H", 0.1667, 0.1667, 0.2613], ["H", 0.3333, 0.5, 0.2613], ["H", 0.5, 0.8333, 0.2613], ["H", 0.5, 0.3333, 0.2613], ["H", 0.6667, 0.6667, 0.2613], ["H", 0.8333, 0.0, 0.2613], ["H", 0.6667, 0.1667, 0.2613], ["H", 0.8333, 0.5, 0.2613], ["H", 0.0, 0.8333, 0.2613], ["H", 0.0, 0.3333, 0.2613], ["O", 0.2686, 0.3444, 0.9055], ["O", 0.4401, 0.194, 0.8567], ["Y", 0.8916, 0.4417, 0.8764], ["Y", 0.6596, 0.4856, 0.7731], ["Ge", 0.653, 0.745, 0.727], ["O", 0.2957, 0.7946, 0.8207], ["O", 0.3923, 0.6497, 0.7859], ["Y", 0.9156, 0.2544, 0.7822], ["Y", 0.9125, 0.4744, 0.7295], ["O", 0.1229, 0.1457, 0.8192], ["O", 0.8364, 0.6784, 0.6462], ["O", 0.3324, 0.145, 0.9608], ["Ge", 0.8017, 0.891, 0.9401], ["Ge", 0.3247, 0.4811, 0.8788], ["O", 0.1146, 0.5157, 0.6981], ["Y", 0.6337, 0.1079, 0.741], ["O", 0.7151, 0.2086, 0.8799], ["Y", 0.0377, 0.217, 0.9252], ["O", 0.7425, 0.5292, 0.7284], ["Ge", 0.8475, 0.6351, 0.9245], ["O", 0.5001, 0.4935, 0.9634], ["O", 0.0524, 0.1323, 0.7624], ["O", 0.2609, 0.6046, 0.8845], ["O", 0.2799, 0.7914, 0.6996], ["O", 0.8937, 0.703, 0.7975], ["Y", 0.2829, 0.2218, 0.7352], ["O", 0.3368, 0.6623, 0.6473], ["O", 0.1112, 0.9306, 0.7407], ["O", 0.4897, 0.1498, 0.9162], ["O", 0.0806, 0.8723, 0.8437], ["O", 0.6467, 0.7686, 0.8421], ["Ge", 0.9483, 0.7002, 0.8337], ["O", 0.8273, 0.8878, 0.7157], ["O", 0.2599, 0.806, 0.7583], ["O", 0.2411, 0.0221, 0.6927], ["O", 0.4912, 0.9517, 0.8676], ["Ge", 0.6287, 0.5999, 0.8508], ["O", 0.0021, 0.3356, 0.8292], ["O", 0.9832, 0.6729, 0.695], ["Ge", 0.1185, 0.6603, 0.674], ["O", 0.7711, 0.0169, 0.7606], ["O", 0.5219, 0.8022, 0.7281], ["O", 0.6473, 0.3277, 0.9646], ["O", 0.3303, 0.1729, 0.6433], ["O", 0.5764, 0.4813, 0.8212], ["O", 0.4188, 0.0773, 0.7344], ["Y", 0.2034, 0.5536, 0.8143], ["O", 0.1642, 0.3371, 0.6462], ["Y", 0.3562, 0.4589, 0.6764], ["Y", 0.164, 0.6186, 0.9329], ["O", 0.9994, 0.0081, 0.6439], ["O", 0.6595, 0.8223, 0.9646], ["Y", 0.2359, 0.8103, 0.8668], ["O", 0.3301, 0.6682, 0.9638], ["O", 0.4413, 0.3176, 0.6947], ["O", 0.6656, 0.6981, 0.7634], ["O", 0.8408, 0.6682, 0.9627], ["O", 0.8465, 0.1743, 0.9646], ["O", 0.5842, 0.6398, 0.6948], ["O", 0.1637, 0.333, 0.9629], ["Ge", 0.9999, 0.173, 0.839], ["O", 0.5177, 0.5389, 0.8834], ["O", 0.0342, 0.5976, 0.8423], ["Y", 0.0007, 0.8976, 0.682], ["O", 0.6607, 0.3273, 0.6427], ["O", 0.6548, 0.0551, 0.6938], ["Y", 0.6118, 0.8314, 0.7933], ["Ge", 0.6572, 0.1817, 0.667], ["Y", 0.2889, 0.6099, 0.7422], ["Ge", 0.5228, 0.1238, 0.8777], ["Y", 0.7201, 0.9778, 0.8694], ["O", 0.9702, 0.3699, 0.9123], ["O", 0.1914, 0.8453, 0.964], ["Ge", 0.4108, 0.1549, 0.6765], ["O", 0.4298, 0.3246, 0.7724], ["O", 0.8076, 0.7723, 0.9134], ["Ge", 0.3492, 0.9137, 0.7904], ["O", 0.8143, 0.1834, 0.6446], ["O", 0.7242, 0.4557, 0.9125], ["O", 0.9905, 0.5048, 0.9644], ["O", 0.9046, 0.239, 0.7291], ["O", 0.0158, 0.5103, 0.6462], ["O", 0.287, 0.8772, 0.9129], ["O", 0.7592, 0.3238, 0.7671], ["Y", 0.0572, 0.9497, 0.7882], ["O", 0.0008, 0.6543, 0.9057], ["O", 0.5197, 0.4948, 0.6437], ["Y", 0.7368, 0.2396, 0.9344], ["Y", 0.364, 0.267, 0.8188], ["O", 0.8224, 0.0521, 0.8234], ["Ge", 0.2571, 0.9144, 0.7254], ["Y", 0.5154, 0.8371, 0.6765], ["O", 0.663, 0.8382, 0.6447], ["Y", 0.4807, 0.3624, 0.9283], ["O", 0.5348, 0.9894, 0.7856], ["O", 0.9701, 0.1293, 0.876], ["O", 0.296, 0.4316, 0.8414], ["Y", 0.9848, 0.2876, 0.6798], ["O", 0.1565, 0.8097, 0.6466], ["O", 0.7795, 0.337, 0.6913], ["Ge", 0.9214, 0.0744, 0.7328], ["O", 0.5184, 0.0099, 0.6437], ["O", 0.799, 0.6111, 0.8591], ["O", 0.2944, 0.4262, 0.7228], ["O", 0.0843, 0.48, 0.7706], ["Ge", 0.3487, 0.9924, 0.9435], ["O", 0.2869, 0.0354, 0.7963], ["O", 0.044, 0.1288, 0.7015], ["Y", 0.6998, 0.51, 0.6794], ["O", 0.5022, 0.0091, 0.9634], ["O", 0.7831, 0.0128, 0.9171], ["O", 0.9722, 0.9932, 0.9601]]}, "definitions": "The barrier for holes is the channel's valence edge less the insulator's, and that for electrons is the insulator's conduction edge less the channel's. By our own rule, the glass's valence edge passes over one filled level for every 20 anions, which in oxides usually puts it 0.2 to 0.7 eV under the highest, and with nitrogen can put it further. Its conduction edge passes over up to as many empty levels that are spread over fewer than ten atoms.", "notes_on_the_results": {"why_null": "Most of this design's stacks have no gap, so charge can cross their interfaces and pin the line-up. The mean barriers are left null, as are those of each stack with no gap."}, "run_times": ["r²SCAN and HSE06 on the channel's crystal (8 atoms): 8 s on 16 vCPUs (Intel Xeon).", "melt, quench and vibrations of the glass with PET-MAD, 6 runs (108 atoms): 858 to 2,234 s each on 4 vCPUs (AMD EPYC, Intel Xeon).", "r²SCAN relaxation of the glass in the DFT code, 6 runs (108 atoms): 226 to 385 s each on 16 vCPUs (AMD EPYC, Intel Xeon).", "levels of the glass in the DFT code, once with HSE06 and twice with dielectric-dependent PBE0, 6 runs (108 atoms): 315 to 548 s each on 16 vCPUs (AMD EPYC).", "melt and quench of the insulator on the channel with PET-MAD, 10 runs (280 atoms): 700 to 2,148 s each on 16 vCPUs (AMD EPYC, Intel Xeon).", "r²SCAN relaxation of the stack in the DFT code, 10 runs (376 atoms): 176 to 709 s each on 16 vCPUs (AMD EPYC, Intel Xeon)."]}